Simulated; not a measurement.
{"formula": "C22H28F2O9", "space_group": "C2", "property": "relaxed structure and formation energy", "method": {"name": "r²SCAN+rVV10", "program": "dft", "known_error": "On molecular and organic crystals with hydrogen in our tests, none with a Hubbard U, it put 14 formation energies 0.1 eV per atom below their measured enthalpies, and made volumes 5% too small, on average. Its competing phases and elements may have used any of our builds. Put on one zero, their energies agreed within 0.13 meV per atom in nine of ten, but about one magnetic run in fifty ended in another state."}, "notes": ["The hull is built from a list of measured and predicted phases of these elements, in the same method. Most of those were relaxed by a learned potential and then loosely by DFT, which in a few left the potential's cell as it was.", "The formation energy leaves out zero-point energy, which matters with so much hydrogen.", "The cohesive energy is relative to free atoms, and not to free molecules.", "An organic compound can lie far above the hull and still keep, since its bonds change only over high barriers.", "The groups are judged by their atoms' distances, and leave out bonds to metals.", "A label such as C1 counts that element's sites, in the structure's order.", "The formation energy is relative to graphite, H₂ molecules, O₂ molecules and F₂ molecules.", "Our list of phases has no other structure of this formula, so none was compared.", "In a crystal of molecules, the gap in r²SCAN+rVV10 was typically 35 to 45% narrower than by G₀W₀ in our tests."], "values": {"formation_energy_eV_per_atom": -0.416, "energy_above_hull_meV_per_atom": 217, "cohesive_energy_eV_per_atom": 4.72, "band_gap_eV": 4.09, "gap_is_direct": true, "least_direct_gap_eV": 4.09, "density_g_per_cm3": 1.45, "volume_Å3_per_atom": 8.92, "magnetic_order": "none", "covalent_groups_of_non_metals_per_formula_unit": {"C11H13FO4": 2, "H2O": 1}, "dimensions_of_bonding": 0, "is_polar": true, "nearest_neighbours_Å": {"H–O": 0.99, "C–H": 1.08, "C–F": 1.35, "C–C": 1.38, "C–O": 1.4}, "neighbours": {"C1, C2, C3 and C5": "1 H at 1.10 Å, 1 O at 1.40 to 1.44 Å and 2 C at 1.49 to 1.53 Å", "C4": "2 H at 1.09 and 1.10 Å (108° apart), 1 O at 1.42 Å and 1 C at 1.52 Å (O–C–C 112°)", "C6": "3 C (1 at 1.39, 1 at 1.40 and 1 at 1.49 Å)", "C7, C8, C9 and C10": "1 H at 1.08 to 1.09 Å and 2 C at 1.38 to 1.40 Å (C–C–C 118 to 121°)", "C11": "1 F at 1.35 Å and 2 C at 1.38 Å", "H1, H2, H4 and H5": "1 O at 0.99 Å, facing 1 O at 1.62 to 1.71 Å (O–H···O 162 to 176°)", "H3, H6, H7, H8, H9, H10, H11, H12, H13 and H14": "1 C at 1.08 to 1.10 Å", "O1": "2 H at 0.99 Å (105° apart)", "O2, O3 and O4": "1 H at 0.99 Å and 1 C at 1.40 to 1.42 Å", "O5": "2 C at 1.43 and 1.44 Å (109° apart)", "F": "1 C at 1.35 Å"}, "lowest_mixture_of_other_formulas": [{"formula": "H2O", "space_group": "R-3", "share_of_atoms": 0.344, "formation_energy_eV_per_atom": -1.067, "structure_is_from": "the Materials Project"}, {"formula": "C", "share_of_atoms": 0.328}, {"formula": "CH4", "space_group": "I-43m", "share_of_atoms": 0.164, "formation_energy_eV_per_atom": -0.258, "structure_is_from": "the Materials Project"}, {"formula": "(H3O)F", "space_group": "Pnma", "share_of_atoms": 0.164, "formation_energy_eV_per_atom": -1.363, "structure_is_from": "the Materials Project"}], "energy_above_that_mixture_meV_per_atom": 217}, "structure": {"cell": {"a": 29.071, "b": 5.222, "c": 7.194, "beta": 95.2}, "sites": [["C", "4c", 0.0561, 0.0266, 0.7431], ["C", "4c", 0.0809, 1, 0.5659], ["C", "4c", 0.0965, 0.0697, 0.891], ["C", "4c", 0.1109, 0.8306, 1.0023], ["C", "4c", 0.1196, 0.197, 0.6033], ["C", "4c", 0.1574, 0.1755, 0.4768], ["C", "4c", 0.1592, 0.3526, 0.3325], ["C", "4c", 0.1893, 0.9749, 0.4923], ["C", "4c", 0.1924, 0.3348, 0.206], ["C", "4c", 0.2231, 0.9551, 0.368], ["C", "4c", 0.224, 0.1371, 0.2285], ["H", "4c", 0.0023, 0.1929, 0.3421], ["H", "4c", 0.0098, 0.418, 0.9014], ["H", "4c", 0.0358, 0.8564, 0.7713], ["H", "4c", 0.0509, 0.683, 0.0732], ["H", "4c", 0.0638, 0.9518, 0.2977], ["H", "4c", 0.0879, 0.2208, 0.9883], ["H", "4c", 0.0966, 0.8089, 0.5616], ["H", "4c", 0.1038, 0.3881, 0.5877], ["H", "4c", 0.1155, 0.6687, 0.9082], ["H", "4c", 0.1341, 0.5069, 0.3184], ["H", "4c", 0.1441, 0.8678, 0.0814], ["H", "4c", 0.1883, 0.8361, 0.6041], ["H", "4c", 0.1944, 0.4703, 0.0935], ["H", "4c", 0.2485, 0.8033, 0.3788], ["O", "2a", 0, 0.5335, 0], ["O", "4c", 0.0269, 0.2461, 0.7282], ["O", "4c", 0.0519, 0.0458, 0.4032], ["O", "4c", 0.0788, 0.7674, 0.1331], ["O", "4c", 0.1354, 0.1494, 0.7939], ["F", "4c", 0.2424, 0.6226, 0.8887]], "relaxed_in": "r²SCAN+rVV10", "before_relaxation": {"source": "a measured one from the Crystallography Open Database", "space_group": "C2", "cell": {"a": 29.356, "b": 5.307, "c": 7.353, "beta": 93.22}, "sites": [["C", "4c", 0.056, 0, 0.7381], ["C", "4c", 0.0814, 0.9772, 0.563], ["C", "4c", 0.0954, 0.0539, 0.8791], ["C", "4c", 0.1115, 0.8234, 0.9883], ["C", "4c", 0.118, 0.1797, 0.5929], ["C", "4c", 0.1567, 0.164, 0.4684], ["C", "4c", 0.1587, 0.3358, 0.3265], ["C", "4c", 0.1893, 0.9733, 0.4868], ["C", "4c", 0.1935, 0.3216, 0.2048], ["C", "4c", 0.2242, 0.9582, 0.3668], ["C", "4c", 0.2253, 0.1351, 0.23], ["H", "4c", 0.0008, 0.1604, 0.331], ["H", "4c", 0.0068, 0.4164, 0.915], ["H", "4c", 0.0412, 0.8434, 0.761], ["H", "4c", 0.0541, 0.6724, 0.069], ["H", "4c", 0.0655, 0.9414, 0.314], ["H", "4c", 0.087, 0.1874, 0.96], ["H", "4c", 0.0959, 0.8164, 0.562], ["H", "4c", 0.1028, 0.3464, 0.577], ["H", "4c", 0.115, 0.6734, 0.901], ["H", "4c", 0.1365, 0.4654, 0.315], ["H", "4c", 0.1405, 0.8554, 0.05], ["H", "4c", 0.1865, 0.8454, 0.577], ["H", "4c", 0.1962, 0.4454, 0.113], ["H", "4c", 0.2466, 0.8334, 0.379], ["O", "2a", 0, 0.5116, 0], ["O", "4c", 0.0259, 0.2112, 0.7279], ["O", "4c", 0.0525, 0.0134, 0.406], ["O", "4c", 0.0796, 0.757, 0.1205], ["O", "4c", 0.1333, 0.1421, 0.7794], ["F", "4c", 0.2397, 0.6258, 0.8827]]}}, "measured": ["Measured at 154 K: a = 29.356 Å, b = 5.307 Å, c = 7.353 Å and β = 93.22° (Bats et al., Acta Crystallographica C, 2000; COD 2010634). The relaxed volume is 4.9% smaller. In the measured cell, the relaxed fractional coordinates put every atom but H within 0.13 Å of its measured place, and every H within 0.25 Å. A measured place of H is often rough, above all where it was found with X-rays, which hardly see H and put it too near the atom that it is bonded to."], "notes_on_the_results": {"notes": ["DFT reaches this structure both by itself and after a learned potential has taken the relaxation's first steps. No distortion of lower symmetry was looked for, except any that an order of spins or orbitals brings, so the crystal may be unstable against one.", "The strongest bonds, judged by their lengths, form separate C₁₁H₁₃O₄F and H₂O groups, and the shortest contact between those is H–O at 1.62 Å. That joins two of one kind of part, and not parts of different kinds. Between atoms other than H it is O–O at 2.60 Å.", "No moments survive from a start with parallel spins.", "The band gap is direct, at the zone-boundary point k = (1, 0, −0.5). Here k is in the reciprocal axes of the conventional cell."]}, "run_times": {"relaxation_and_ground_state": ["The learned potential PET-MAD, first guess at the structure, which DFT may not use (61 atoms): 28 s on 4 vCPUs (Intel Xeon).", "r²SCAN+rVV10 single point, 2 runs (61 atoms, 25 k-points, spin-polarised): 16 to 20 s each on 16 vCPUs (Intel Xeon).", "r²SCAN+rVV10 relaxation, 4 runs (61 atoms): from 21 s (15 k-points, 7 steps) to 50 s (25 k-points, 15 steps) on 16 vCPUs (Intel Xeon), summing to 2.0 min.", "r²SCAN+rVV10 single point with band energies, 2 runs (61 atoms, 25 k-points): 20 s (bands at 51 k-points) and 36 s (bands at 28 k-points) on 16 vCPUs (Intel Xeon).", "Together these used 58 vCPU-minutes."]}}